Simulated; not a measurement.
{"formula": "BiAlO3", "space_group": "R3c", "property": "dielectric response", "method": {"name": "r²SCAN perturbation theory, at 0 K", "program": "dft", "known_error": "In our tests of r²SCAN on salts of Pb or Bi, without spin–orbit coupling, the static permittivity was typically 17% from the measured one and up to 68% (12 crystals), and no electronic permittivity under 10 was compared with a measurement."}, "notes": ["r²SCAN can greatly overstate the polar distortion of a salt of Pb or Bi, and the frequencies and the static permittivity may then be well off.", "The indices and the reflectance, at normal incidence, hold well below the gap and above the vibrations, and the polarisability is by Clausius and Mossotti's relation. A single permittivity is a mean over directions, and the single index and the reflectance follow from the mean electronic permittivity. The principal indices are listed lowest first, and the birefringence is their spread.", "Tensors have x along a and y in the plane of a and b, and a Born tensor is that of the atom at its site's listed position, with a row for each direction of the field.", "The listed frequencies are harmonic, at Γ and transverse, with each degenerate set given once. Stability away from Γ wasn't calculated.", "The static permittivity is for a cell that keeps its shape, so it leaves out any part from a piezoelectric strain.", "The remaining notes are on the crystal's structure and ground state.", "The measured crystal that matches it was made under high pressure, and may be only metastable at normal pressure.", "A real form can lie above another if it is made at high pressure or temperature. DFT can also misrank two forms, as r²SCAN puts rutile above anatase, and hcp Co above bcc.", "With spin–orbit coupling a gap in r²SCAN is usually too narrow, so it needn't be nearer the real one than the gap without."], "caution": "The crystal's structure or ground state is in some doubt; see the notes after the results.", "values": {"static_permittivity": 47.6, "electronic_permittivity": 5.43, "ionic_permittivity": 42.2, "refractive_index": 2.33, "principal_refractive_indices": [2.289, 2.351, 2.351], "birefringence": 0.062, "reflectance_below_the_gap": 0.16, "electronic_polarisability_Å3_per_formula_unit": 7.92, "static_permittivity_tensor": [[56.6, 0, 0], [0, 56.6, 0], [0, 0, 29.7]], "electronic_permittivity_tensor": [[5.53, 0, 0], [0, 5.53, 0], [0, 0, 5.24]], "born_charges_e": [{"site": "Bi", "mean": 4.89, "tensor": [[5.01, -0.29, 0], [0.29, 5.01, 0], [0, 0, 4.65]]}, {"site": "Al", "mean": 3.04, "tensor": [[3.06, -0.23, 0], [0.23, 3.06, 0], [0, 0, 2.98]]}, {"site": "O", "mean": -2.64, "tensor": [[-2.73, -0.21, 0.38], [-0.03, -2.66, 0.32], [0.37, 0.19, -2.54]]}], "infrared_active_frequencies_cm-1": [76, 127, 131, 240, 243, 379, 387, 404, 406, 440, 511, 613, 631], "permittivity_that_each_adds": [5.61, 24.4, 4.96, 1.13, 0.07, 0.46, 1.21, 2.03, 2.03, 0.0, 0.03, 0.21, 0.03], "other_optical_frequencies_cm-1": [130, 327, 441, 514, 743], "highest_polar_longitudinal_frequency_cm-1": 685}, "measured": ["Measured: static permittivity 94.2 (rhombohedral, ceramic, 298 K)."], "structure": {"cell": {"a": 5.373, "c": 13.357}, "sites": [["Bi", "6a", 0, 0, 0], ["Al", "6a", 0, 0, 0.2241], ["O", "18b", 0.1353, 0.3445, 0.295]], "relaxed_in": "r²SCAN", "starting_structure": "a measured one from the Crystallography Open Database"}, "ground_state": {"method": "r²SCAN", "program": "dft", "energy_above_hull_meV_per_atom": 53, "magnetic_order": "none"}, "notes_on_the_results": {"notes": ["Of the 42.2 that the ions add to the mean permittivity, 24.4 comes from the vibration at 127 cm⁻¹ (kinetic energy 60% O, 27% Bi and 13% Al), 5.61 from that at 76 cm⁻¹ (93% Bi) and 4.96 from that at 131 cm⁻¹ (88% O). The polar vibrations' mean frequency, weighted by what each adds and taken over inverse squares, is 122 cm⁻¹.", "The lowest optical vibration's kinetic energy is 93% Bi, and the highest one's 97% O.", "The remaining notes are on the crystal's structure and ground state.", "Another structure of this formula, one built by analogy with a form of BiGaO₃, in space group Pcca, lies 7 meV per atom below the crystal.", "Without spin–orbit coupling, a wide gap in r²SCAN of an oxide of Bi is typically within about 10% of the measured edge of absorption."]}, "run_times": {"this_property": ["r²SCAN DFPT Γ-point phonons, permittivity and Born charges with their ground state (10 atoms, 108 k-points, 600-point k-mesh for the field's response in a reduced basis): 90 s on 16 vCPUs (AMD EPYC)."]}}